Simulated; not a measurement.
{"formula": "Sr3Mn2TiO9", "space_group": "P-3m1", "property": "refractive index and optical absorption", "method": {"name": "r²SCAN+U by independent particles, moved to HSE06's gap, without excitons, local fields, phonons or spin–orbit coupling", "program": "dft", "known_error": "We have no test on magnets, and in our tests on 54 other crystals with direct gaps over 1.2 eV, it missed the refractive index measured below the gap by 3% on average."}, "notes": ["In a magnet one shift for all transitions is crude, and those within an ion's own shell, which colour many such crystals, are missing.", "The onsets share the error of HSE06's gap. In our tests on 44 magnetic insulators of 3d metals, HSE06 missed the measured gap, mostly an edge of absorption, by 0.7 eV on average, and was usually too wide.", "Coordinates of k are in the reciprocal axes of the conventional cell.", "The remaining notes are on the crystal's structure and ground state.", "In our tests on oxides, the gap in r²SCAN with a U missed measured ones by 0.5 eV on average, and was about as often too wide as too narrow.", "r²SCAN+U can choose the wrong magnetic order, or give one to a crystal that really has none."], "values": {"refractive_index_at_long_wavelengths": 2.4, "electronic_permittivity": 5.74, "refractive_index_at_589_nm": 2.56, "birefringence_at_long_wavelengths": 0.004, "birefringence_at_589_nm": 0.005, "abbe_number": 10, "onset_of_direct_absorption_at_1_per_μm_eV": 3.17, "onset_above_band_gap_eV": 0.41, "onset_of_direct_absorption_at_10_per_μm_eV": 3.3, "direct_absorption_at_589_nm_per_μm": 0, "efficiency_of_an_ideal_solar_cell_0.5_μm_thick_by_direct_absorption_percent": 2.9}, "structure": {"cell": {"a": 5.42, "c": 6.64}, "sites": [["Sr", "1a", 0, 0, 0], ["Sr", "2d", "1/3", "2/3", 0.3279], ["Mn", "2d", "1/3", "2/3", 0.8353], ["Ti", "1b", 0, 0, 0.5], ["O", "3e", 0.5, 0, 0], ["O", "6i", 0.1694, 0.8306, 0.6698]], "relaxed_in": "r²SCAN+U (U = 1.7 eV on Mn and 1.4 eV on Ti)", "starting_structure": "a calculated one from the Alexandria database"}, "ground_state": {"method": "r²SCAN+U", "program": "dft", "energy_above_hull_meV_per_atom": 11, "magnetic_order": "antiferromagnetic"}, "notes_on_the_results": {"notes": ["Every transition is moved up by 1.13 eV, which makes the least direct gap 2.97 eV, as in HSE06. The band gap in HSE06 is 2.76 eV, and without phonons nothing is absorbed between the two.", "The transition across r²SCAN+U's least direct gap, at a point near k = (0, 0.13, 0.19), is weak: its Kane energy 2|p|²/m is 0.01 eV, as a mean over polarisations (0.02 across c and 0.01 along c). The first transition at that point whose mean Kane energy is 1 eV or more lies 0.38 eV higher.", "The polarisations' onsets lie close together: their spread, from where one reaches 1 per μm to where all do, is 0.01 eV.", "Up to 10 eV, the mean ε₂, smoothed, has peaks of 6.6 at 3.9 eV, 9.6 at 5.2 eV and 7.3 at 6.5 eV.", "Sunlight (AM1.5G) offers 3.4 mA/cm² above the band gap of 2.76 eV, of which a film 500 nm thick on a mirror, with no reflection at its front, absorbs 1.3 by direct transitions. With only the radiative loss of a perfect absorber with that gap, a film's efficiency would be 2.9%."]}, "run_times": {"this_property": ["HSE06 single point with band energies (15 atoms, 4×4×4 k-mesh, bands at 2 k-points, spin-polarised): 58 s on 16 vCPUs (AMD EPYC).", "r²SCAN+U single point with independent-particle optics, 2 runs (15 atoms, 288 k-points, spin-polarised): 28 s (1 k-point for the optics, 51 empty bands) and 4.8 min (70 empty bands) on 16 vCPUs (AMD EPYC).", "Together these used 1.7 vCPU-hours."]}}